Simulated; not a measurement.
{"formula": "CeCrOSe2", "space_group": "C2/m", "property": "electric field gradients and quadrupole couplings", "method": {"name": "r²SCAN", "program": "dft", "known_error": "These runs use the DFT code's usual PAW data, as the ground state did."}, "notes": ["The gradients are for atoms at rest. Vzz is the tensor's principal value of largest size. A coupling is the size of eQVzz/h, for the isotope's tabulated quadrupole moment Q (Stone, IAEA, INDC(NDS)-0833, 2021). A site's number counts its element's sites in the structure's order.", "Spin–orbit coupling is left out, which can move the gradients at and beside Ce. In our tests it moved some heavy elements' by next to nothing, and Bi's in Bi₂Se₃ by over half.", "The gradients are those of the magnetic state, whose order, uneven filling of the orbitals or slight distortion can give a site a gradient or an asymmetry that the structure's symmetry forbids. Where it makes a site's atoms differ, the largest is given. An NQR line leaves out the hyperfine field of that order, which would split it.", "The remaining notes are on the crystal's structure and ground state.", "r²SCAN leaves the 4f electron of trivalent Ce at the Fermi level, which can make an insulator a metal. A partly filled 4f shell has several states in r²SCAN, and a calculation can end in one that is up to 0.1 eV per atom above the lowest.", "Without a U, r²SCAN can turn an insulating sulfide or selenide with moments into a metal, as r²SCAN did GaV₄S₈ in our tests, though most such metals had no gap in HSE06 either.", "r²SCAN can give a metal moments that are too large, or that the real one lacks, and can choose the wrong order."], "structure": {"cell": {"a": 11.69, "b": 3.865, "c": 8.287, "beta": 90.46}, "sites": [["Ce", "4i", 0.2274, 0, 0.306], ["Cr", "2a", 0, 0, 0], ["Cr", "2d", 0, 0.5, 0.5], ["O", "4i", 0.3338, 0, 0.5574], ["Se", "4i", 0.0467, 0, 0.6989], ["Se", "4i", 0.3598, 0, 0.9695]], "relaxed_in": "r²SCAN", "starting_structure": "a calculated one from the Materials Project"}, "values": {"sites": {"Ce": {"Vzz_1e21_V_per_m2": null}, "Cr1": {"Vzz_1e21_V_per_m2": 2.29, "asymmetry": 0.29, "isotope": "53Cr", "quadrupole_coupling_size_MHz": 8.31, "highest_NQR_line_MHz": 4.21}, "Cr2": {"Vzz_1e21_V_per_m2": -4.63, "asymmetry": 0.17, "isotope": "53Cr", "quadrupole_coupling_size_MHz": 16.8, "highest_NQR_line_MHz": 8.43}, "O": {"Vzz_1e21_V_per_m2": 3.09, "asymmetry": 0.1, "Vzz_axis": "towards a neighbouring Cr", "isotope": "17O", "quadrupole_coupling_size_MHz": 1.91, "highest_NQR_line_MHz": 0.573}, "Se1": {"Vzz_1e21_V_per_m2": -8.55, "asymmetry": 0.33}, "Se2": {"Vzz_1e21_V_per_m2": -10.0, "asymmetry": 0.48}}}, "ground_state": {"method": "r²SCAN", "program": "dft", "energy_above_hull_meV_per_atom": 0, "magnetic_order": "ferromagnetic"}, "notes_on_the_results": {"notes": ["In 10²¹ V/m², Vzz comes out as +10.5 (asymmetry 0.02) at Ce. That isn't given as a value, since the f shell may be partly filled, and this calculation can't be relied on for which of its orbitals are filled.", "At Cr1, Cr2, Se1 and Se2, a coarser mesh of k-points may change the gradient by up to a quarter, or by 0.04 × 10²¹ V/m² where it is small."]}, "run_times": {"this_property": ["r²SCAN single point with electric field gradients, 2 runs (10 atoms, 2,058 k-points, spin-polarised): 3.8 to 4.2 min each on 16 vCPUs (Intel Xeon).", "r²SCAN single point with electric field gradients on a coarser k-mesh as a check (10 atoms, 960 k-points, spin-polarised): 3.8 min on 16 vCPUs (Intel Xeon).", "Together these used 3.2 vCPU-hours."]}}